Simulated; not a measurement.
{"formula": "LiSrAmTeO6", "space_group": "Pc", "property": "orbital make-up of the electronic states", "method": {"name": "r²SCAN, with Löwdin's projections of the states", "program": "our DFT code", "known_error": "In our tests on 61 crystals, our DFT code and VASP agreed within 0.05 eV on a centre and 1 point on a share nine times in ten, but another choice of orbitals often changes a share by 10 to 60% of itself, and typically moves a centre by 0.1 eV, or by 0.3 for an early metal's d and 0.7 for a metal's p."}, "notes": ["Our DFT code projects the states on free atoms' orbitals, made orthogonal by Löwdin's method, and our own script averages over energy, so counts and shares are approximate.", "A shell's centre is the mean energy of the middle 80% of its filled states, over all its element's atoms, and its marks are the means around their 10% and 90% points. Its count includes its share of the bonds, so a formally empty shell has one too.", "What a shell has below the lowest energy that is counted, as in the 2s bands of N, O and F, is left out, so its count can be short.", "Energies are from the valence-band top, and states are counted down to −12 eV, or −17 for Te 5s. A shell may have gaps between its marks, so its centre is a mean and needn't be a level. Weight in a distant band can pull a mark far out, and the centre too.", "In reality the 5f states of Am are much changed by spin–orbit coupling and by correlation, which are left out, so their figures are only a rough guide.", "The shares of the highest filled and the lowest empty state are means over any states that are degenerate with them. Those within 0.3 eV can differ, since a flatter band nearby can outweigh that state.", "The rest of the states lies in shells that aren't named, such as most elements' outer s, or in no orbital, as between the atoms. Most metals' empty p shells aren't projected on, so their neighbours' counts and shares take in part of that weight.", "The empty d shell of Sr is projected on for the shares, and not for the counts.", "The d shells of Sr and Am are wide enough to take in part of the neighbours' states, so their weight in the filled states can be too high.", "These states are calculated without spin–orbit coupling, which would split Te 5p.", "The remaining notes are on the crystal's structure and ground state.", "Nearly all the compounds of Am from which the hull is built are copies of like elements' compounds, so a missing competing phase is likelier than usual.", "A partly filled 5f shell has several states in r²SCAN, and a calculation can end in one that is up to 0.1 eV per atom above the lowest, with another gap and another ranking of the magnetic orders. In our tests against measurement, r²SCAN bound trivalent americium too weakly, by about 0.8 eV for each Am atom, and tetravalent by 0.4. So it can make americium divalent where it really isn't.", "The ground state's moments on americium are the spins alone, without the orbital moments that spin–orbit coupling brings. In trivalent americium, the usual kind, the orbital moment cancels the spin, so americium may really have no moment.", "r²SCAN puts the filled 5f levels of americium too high and the empty ones too low, so the real gap may be much wider than r²SCAN's, as it was by 1.5 to 2 eV in our tests of three dioxides.", "The ground state's two gaps alone don't show whether spin–orbit coupling has inverted the bands.", "With spin–orbit coupling a gap in r²SCAN is usually too narrow, unless the bands are inverted, so it needn't be nearer the real one than the gap without.", "r²SCAN can choose the wrong magnetic order, or give one to a crystal that really has none."], "structure": {"cell": {"a": 5.57, "b": 5.661, "c": 9.633, "beta": 125.04}, "sites": [["Li", "2a", 0, 0.2424, 0], ["Sr", "2a", 0.2446, 0.2176, 0.7507], ["Am", "2a", 0.7561, 0.2983, 0.2538], ["Te", "2a", 0.4996, 0.2455, 0.5], ["O", "2a", 0.1714, 0.0642, 0.4582], ["O", "2a", 0.2713, 0.4777, 0.9677], ["O", "2a", 0.3455, 0.23, 0.2619], ["O", "2a", 0.6827, 0.2737, 0.7394], ["O", "2a", 0.7196, 0.0413, 0.0424], ["O", "2a", 0.8047, 0.4422, 0.5251]], "relaxed_in": "r²SCAN", "starting_structure": "a guess, made by putting other elements into another crystal's structure, with its cell estimated from like compounds, by learned potentials and a fit to DFT's volumes"}, "values": {"filled_shells": {"Am 6d": {"electrons_per_atom": 1.1, "centre_eV": -4.17, "lower_mark_eV": -6.7, "upper_mark_eV": -2.5}, "Am 5f": {"electrons_per_atom": 6.2, "centre_eV": -0.72, "lower_mark_eV": -2.2, "upper_mark_eV": -0.2}, "Te 5s": {"electrons_per_atom": 0.7, "centre_eV": -10.39, "lower_mark_eV": -10.7, "upper_mark_eV": -9.9}, "Te 5p": {"electrons_per_atom": 1.2, "centre_eV": -6.56, "lower_mark_eV": -6.9, "upper_mark_eV": -5.9}, "O 2p": {"electrons_per_atom": 5.0, "centre_eV": -3.59, "lower_mark_eV": -6.4, "upper_mark_eV": -2.2}}, "shares_within_0.3_eV_of_the_valence_band_top_percent": {"Am 5f": 88, "O 2p": 9, "Am 6d": 1, "the rest": 1}, "shares_within_0.3_eV_of_the_conduction_band_bottom_percent": {"Am 5f": 87, "O 2p": 9, "Am 6d": 1, "the rest": 2}, "shares_of_the_highest_filled_state_percent": {"Am 5f": 81, "O 2p": 15, "Am 6d": 2, "the rest": 1}, "shares_of_the_lowest_empty_state_percent": {"Am 5f": 89, "O 2p": 6, "Am 6d": 1, "the rest": 4}, "other_spins_edge_below_the_valence_band_top_eV": 1.86, "other_spins_edge_above_the_conduction_band_bottom_eV": 1.9, "top_and_bottom_have_opposite_spins": false}, "ground_state": {"method": "r²SCAN", "program": "our DFT code", "energy_above_hull_meV_per_atom": 19, "magnetic_order": "ferromagnetic"}, "run_times": {"this_property": ["Our DFT code, r²SCAN single point with density of states, 2 runs (20 atoms, 120 k-points, 700-point k-mesh for the density of states, spin-polarised): 5.3 to 6.8 min each on 16 vCPUs (Intel Xeon).", "Of these, the runs added for the analysis of the shells (methods run: r²SCAN) used 1.8 vCPU-hours.", "Of these, the runs added for the analysis of the band edges (methods run: r²SCAN) used 85 vCPU-minutes.", "A calculation may also rest on runs that weren't added for it."]}}